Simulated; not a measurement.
{"formula": "HfPdAu", "space_group": "C2/m", "property": "optical response and colour of a metal", "method": {"name": "r²SCAN", "program": "dft", "known_error": "In our tests on 21 metals, its reflectance near 633 nm missed the measured one by 4 percentage points in the median, but by 19 to 28 in copper, TiN and AuAl₂, and in an earlier test by 38 in VN."}, "notes": ["The spectrum is that of independent particles, without local fields or spin–orbit coupling. The free electrons' damping isn't calculated, but taken as 0.1 eV. The transitions between bands are smeared by 0.1 eV, and their lifetimes, which would smooth peaks and dips, are left out.", "A reflectance is a flat surface's at normal incidence, and the colour is that of its mirror reflection in daylight. They and ε are means over polarisations. The film is free-standing and has that mean ε, and the sunlight is AM1.5G. The sphere is far smaller than the wavelength, and a value for a range is a mean over photon energy. The dip is the lowest clear local minimum from 390 to 750 nm, and its place is only rough.", "r²SCAN puts the filled d bands of Au too high, so any transitions from them begin too low, in a true metal by some tenths of an eV.", "The lowest plasmon is taken as the first energy at which ε₁ rises through zero with an ε₂ under 2, or under 5 if that zero is sharp. The strongest peak of energy loss can lie far higher. Over 8 eV ε₁ often grazes zero, so the plasmon can be many eV wide, and another zero could have counted. Its energy hasn't been tested against measurement."], "structure": {"cell": {"a": 9.318, "b": 3.497, "c": 6.957, "beta": 111.69}, "sites": [["Hf", "2a", 0, 0, 0], ["Hf", "2c", 0, 0, 0.5], ["Pd", "4i", 0.3402, 0, 0.1687], ["Au", "4i", 0.3339, 0, 0.6713]], "relaxed_in": "r²SCAN", "starting_structure": "a calculated one from the Alexandria database"}, "values": {"unscreened_plasma_energy_of_free_electrons_eV": 4.51, "least_unscreened_plasma_energy_over_polarisations_eV": 4.17, "polarisation_of_plasmon_and_onset": "in the direction in which the crystal conducts best", "lowest_plasmon_eV": 11.4, "interband_onset_eV": null, "reflectance_percent": {"450 nm": 44, "550 nm": 41, "633 nm": 36, "650 nm": 35}, "permittivity_at_633_nm": {"ε1": 11, "ε2": 8.4}, "dip_in_reflectance": {"wavelength_nm": 680, "reflectance_percent": 35}, "interband_ε2": {"0.5 eV": 12, "0.75 eV": 5.4, "1 eV": 8.0, "1.25 eV": 12, "1.5 eV": 12, "2 eV": 8.4, "3 eV": 15, "5 eV": 15}, "colour_CIELAB": {"L*": 70, "a*": -4, "b*": -4, "C*": 6}, "sunlight_absorbed_by_an_opaque_piece_percent": 55, "daylight_through_a_10_nm_film_percent": 33, "width_of_hyperbolic_range_eV": 0.0, "absorption_of_a_small_sphere_in_water_um2_per_um3": {"400 to 700 nm": 9.4, "700 to 1350 nm": 7.8}, "mean_interband_ε2_from_800_to_2500_nm": 9.3}, "ground_state": {"method": "r²SCAN", "program": "dft", "energy_above_hull_meV_per_atom": 12, "magnetic_order": "none"}, "notes_on_the_results": {"notes": ["The free electrons' plasma energy is 4.51 eV (4.7 along c, 4.7 along b and 4.2 perpendicular to the bc plane). The plasmon is given for light polarised in the direction in which the crystal conducts best. That polarisation's ε₁ first rises through zero at 1.00 eV, but with an ε₂ of 9.9 that is too damped to count as a plasmon. The lowest zero that is sharp, or has little loss, is the plasmon at 11.40 eV.", "Up to 8 eV, the mean ε₂ of the transitions between bands has 5 peaks, of which the lowest in energy and the most prominent are 18 at 0.4 eV, 15 at 1.4 eV, 16 at 2.6 eV and 18 at 3.9 eV. For light polarised in the direction in which the crystal conducts best, the ε₂ of the transitions between bands is already over 1 at 0.3 eV, the lowest energy that is looked at, so no onset is given. A clear window, in which it stays under 1 just above the plasmon, is looked for only where the plasmon lies under 5 eV.", "At 633 nm, depending on the polarisation, the reflectance runs from 34 to 39%, a contrast of 5 points.", "Between 0.5 and 5 eV, a small sphere of it in water absorbs with its most prominent peak at 0.93 eV, where its cross-section for each volume is 9.5 μm² per μm³ and ε is −3.7 + 9.3i for the polarisation that absorbs most. By 5 eV that cross-section has risen further, to 35. The sphere's plasmon needs ε₁ near −3.5 and a small ε₂.", "From 4.68 eV to 5.19 eV, ε₁ is negative for one polarisation and positive for another, and that is the widest of several such stretches. But to count as hyperbolic it has to be larger in size than ε₂ in both, and no such range is 0.05 eV wide. Within that stretch it comes nearest at 4.82 eV, where ε is −2.2 + 16i at 5° from c and 2.2 + 16i nearly perpendicular to the bc plane.", "The remaining notes are on the crystal's structure and ground state.", "The crystal lies 12 meV per atom above another structure of this formula, one from OQMD in space group I4mm."]}, "run_times": {"this_property": ["r²SCAN single point with independent-particle optics (6 atoms, 675 k-points, 116 bands, k·p interpolation between the k-points): 82 s on 4 vCPUs (AMD EPYC)."]}}